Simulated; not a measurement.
{"formula": "ZnS", "space_group": "R3m", "property": "refractive index and optical absorption", "method": {"name": "r²SCAN by independent particles, moved to HSE06's gap, without excitons, local fields, phonons or spin–orbit coupling", "program": "dft", "known_error": "In our tests on 54 crystals with direct gaps over 1.2 eV, it missed the refractive index measured below the gap by 3% on average, while Abbe numbers were about a quarter too high, and absorption near the edge was often only half the measured."}, "notes": ["The onsets share the error of HSE06's gap. In our tests on 150 semiconductors to which it gave 1 to 4 eV, HSE06 missed the measured gap by 0.3 eV on average, and was up to about 1 eV too narrow in ionic ones.", "The remaining notes are on the crystal's structure and ground state.", "A crystal with this formula and space group has been made, but this one began from another, predicted structure, and needn't have the same arrangement of atoms.", "The gap in r²SCAN is typically 20 to 30% too narrow, by our tests."], "structure": {"cell": {"a": 3.81, "c": 93.407}, "sites": [["Zn", "3a", 0, 0, 0], ["Zn", "3a", 0, 0, 0.0667], ["Zn", "3a", 0, 0, 0.1667], ["Zn", "3a", 0, 0, 0.2667], ["Zn", "3a", 0, 0, 0.3667], ["Zn", "3a", 0, 0, 0.4667], ["Zn", "3a", 0, 0, 0.5666], ["Zn", "3a", 0, 0, 0.6334], ["Zn", "3a", 0, 0, 0.7667], ["Zn", "3a", 0, 0, 0.8667], ["S", "3a", 0, 0, 0.025], ["S", "3a", 0, 0, 0.0917], ["S", "3a", 0, 0, 0.1917], ["S", "3a", 0, 0, 0.2917], ["S", "3a", 0, 0, 0.3917], ["S", "3a", 0, 0, 0.4917], ["S", "3a", 0, 0, 0.5916], ["S", "3a", 0, 0, 0.6583], ["S", "3a", 0, 0, 0.7917], ["S", "3a", 0, 0, 0.8916]], "relaxed_in": "r²SCAN", "starting_structure": "a calculated one from the Open Quantum Materials Database"}, "values": {"refractive_index_at_long_wavelengths": 2.28, "electronic_permittivity": 5.21, "refractive_index_at_589_nm": 2.37, "birefringence_at_long_wavelengths": 0.004, "birefringence_at_589_nm": 0.004, "abbe_number": 20, "onset_of_direct_absorption_at_1_per_μm_eV": 3.41, "onset_above_band_gap_eV": 0.03, "onset_of_direct_absorption_at_10_per_μm_eV": 4.6, "direct_absorption_at_589_nm_per_μm": 0, "efficiency_of_an_ideal_solar_cell_0.5_μm_thick_by_direct_absorption_percent": 1.6}, "measured": ["Measured on ZnS (phase not stated): electronic permittivity 5.", "Measured on ZnS (phase not stated): electronic permittivity 5.14 (298 K).", "Measured on ZnS (sphalerite, F-43m): electronic permittivity 5.2.", "Measured on ZnS (zincblende, F-43m): refractive index 2.36 (single crystal, n0).", "Measured on ZnS (phase not stated): refractive index 2.37 (mean index).", "Measured on ZnS (phase not stated): refractive index 2.3 (visible spectrum).", "Measured on ZnS (wurtzite, P63mc): size of the birefringence 0.004 (single crystal, at 1400 nm).", "Measured on ZnS (wurtzite, P63mc): size of the birefringence 0.02."], "ground_state": {"method": "r²SCAN", "program": "dft", "energy_above_hull_meV_per_atom": 0, "magnetic_order": "none"}, "notes_on_the_results": {"notes": ["Every transition is moved up by 0.67 eV, which makes the least direct gap 3.39 eV, as in HSE06. That is also its band gap.", "The transition across r²SCAN's least direct gap, at Γ, is allowed: its Kane energy 2|p|²/m is 11.07 eV, as a mean over polarisations. That is summed over the 3 transitions within about 0.03 eV of the lowest.", "The polarisations' onsets lie close together: their spread, from where one reaches 1 per μm to where all do, is 0.02 eV.", "Up to 10 eV, the mean ε₂, smoothed by 0.1 eV, has peaks of 15 at 7.1 eV and 8.9 at 8.7 eV."]}, "run_times": {"this_property": ["HSE06 single point with band energies (20 atoms, 49 k-points, bands at 1 k-point): 67 s on 16 vCPUs (Intel Xeon).", "r²SCAN single point with independent-particle optics (20 atoms, 64 k-points, 166 bands, k·p interpolation between the k-points): 82 s on 4 vCPUs (Intel Xeon).", "r²SCAN single point with independent-particle optics (20 atoms, 64 k-points, 1 k-point for the optics, 36 empty bands): 39 s on 4 vCPUs (Intel Xeon).", "Together these used 26 vCPU-minutes."]}}